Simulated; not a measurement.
{"formula": "AlSiP3", "space_group": "Pnma", "property": "electric field gradients and quadrupole couplings", "method": {"name": "r²SCAN", "program": "dft", "known_error": "In our tests on 74 crystals, 83 quadrupole couplings of various elements lay typically 10% from the measured ones, and within 25% four times in five, though small ones can be far off."}, "notes": ["The gradients are for atoms at rest. Vzz is the tensor's principal value of largest size. A coupling is the size of eQVzz/h, for the isotope's tabulated quadrupole moment Q (Stone, IAEA, INDC(NDS)-0833, 2021). A site's number counts its element's sites in the structure's order."], "caution": "Some of these results are doubtful; see the notes after them.", "structure": {"cell": {"a": 5.887, "b": 9.886, "c": 6.113}, "sites": [["Al", "4a", 0, 0, 0], ["Si", "4c", 0.0001, 0.25, 0.4378], ["P", "4c", 0.1136, 0.25, 0.0878], ["P", "8d", 0.1101, 0.0588, 0.6069]], "relaxed_in": "r²SCAN", "starting_structure": "a measured one from the Crystallography Open Database"}, "values": {"sites": {"Al": {"Vzz_1e21_V_per_m2": -1.95, "asymmetry": 0.51, "Vzz_axis": "towards a neighbouring P", "isotope": "27Al", "quadrupole_coupling_size_MHz": 6.93, "highest_NQR_line_MHz": 1.98}, "Si": {"Vzz_1e21_V_per_m2": 0.49, "asymmetry": 0.66}, "P1": {"Vzz_1e21_V_per_m2": 4.87, "asymmetry": 0.62}, "P2": {"Vzz_1e21_V_per_m2": -7.18, "asymmetry": 0.92}}}, "ground_state": {"method": "r²SCAN", "program": "dft", "energy_above_hull_meV_per_atom": 12, "magnetic_order": "none"}, "notes_on_the_results": {"notes": ["By Löwdin's projections, Al's p orbital along the axis of Vzz holds 0.66 electrons, and the two across it 0.62 each on average. These counts move charge from anions to cations, so they compare only between sites with like neighbours, and to about 0.03 electron. So small an imbalance says little about the gradient.", "Where the asymmetry is near 1, Vzz's sign and axis say little.", "The remaining notes are on the crystal's structure and ground state.", "At its size, the gap in r²SCAN is typically 20 to 40% too narrow, by our tests, and can be under half the real one."]}, "run_times": {"this_property": ["r²SCAN single point with electric field gradients (20 atoms, 120 k-points): 9 s on 4 vCPUs (AMD EPYC).", "r²SCAN single point (20 atoms, 120 k-points): 13 s on 4 vCPUs (AMD EPYC).", "Together these used 88 vCPU-seconds."]}}